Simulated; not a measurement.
{"material": "amorphous Si₃₂Te₆₈", "family": "selector and phase-change alloys", "design": {"base": "Te", "second": "Si", "second_percent": 32, "third": null, "third_percent": 0, "fourth": null, "fourth_percent": 0}, "nominal_atomic_percent": {"Si": 32.0, "Te": 68.0}, "method": "One cell of this glass, which learned potentials quenched from the melt and DFT then relaxed. One cell's values scatter about the glass's. The melts were cooled under a load, which was chosen to bring six trial glasses near their measured densities. So fast a quench leaves more disorder than a real glass has, and the composition may really crystallise or unmix. VASP then calculated the cells in r²SCAN+rVV10 at one k-point, without spin. A cell counts as relaxed if no force is over 0.15 eV/Å. A learned potential proposes how the ions follow a strain or a field, and directions in which it slides are pinned. That can leave one cell's modulus a fifth too high. The moduli are Voigt's averages, an upper bound. Neighbours are counted within 0.4 Å of the sum of their covalent radii but not across four-membered rings, and their means are over the atoms. The mean bond length averages each kind of bond's median. The formation energy is from the elements' crystals and molecules, whose runs had their own cutoff and k-meshes, with no correction. The electrons' responses are plain r²SCAN's. The spectrum is of independent electrons on a finer mesh, with the empty bands raised by HSE06's shift. Tauc's line is fitted where α is 100,000 to 400,000 per cm. The index is at 1550 nm, from that spectrum alone. The index leaves out the defects' absorption, below the Tauc gap or under 0.25 eV in r²SCAN. A nearly gapless cell's index can be a fifth from the others'.", "check_against_measurements": {"summary": "Against measurements on chalcogenide films and glasses, this method's mean error, and its root-mean-square error in a change, were: density 3% low and 4% (32 cases, and 1 with no value); Young's modulus 14% low and 20% (32 cases); index 7% high and 11% (18 cases); dielectric constant κ 4% high and 24% (8 cases, and 2 with no value); Tauc gap 22% low and 29% (27 cases). Over amorphous materials of all sorts, they were 1% high and 2% for 50 bond lengths, and 1% high and 13% for 53 coordination numbers. Between like materials the Tauc gap did no better than predicting no change. There were too few cases to judge dielectric constant κ. No formation energy or thermal conductivity was compared.", "properties": {"density": {"bar": "met", "least_change_taken_as_resolved": "10%"}, "Young's modulus": {"bar": "missed, with an error in a change of 20%, against a bar of 13% and 44% for predicting no change", "least_change_taken_as_resolved": "22%"}, "refractive index": {"bar": "missed, with an error in a change of 11%, against a bar of 3.5% and 22% for predicting no change", "least_change_taken_as_resolved": "13%"}, "mean bond length": {"bar": "missed, with an error in a change of 2.7% among films, against a bar of 2% and 22% for predicting no change", "least_change_taken_as_resolved": "4%"}, "mean coordination number": {"bar": "missed, with an error in a change of 13% (15% among films), against a bar of 10% and 69% for predicting no change", "least_change_taken_as_resolved": "17%"}}, "failed": {"Tauc gap, between like materials": "an error in a change of 29%, against a bar of 9% and 24% for predicting no change"}}, "atoms_in_the_cell": {"Si": 32, "Te": 68}, "density_g_per_cm3": 4.396, "youngs_modulus_gpa": 16.672, "mean_coordination": 2.64, "mean_bond_length_angstrom": 2.542, "formation_energy_ev_per_atom": 0.013, "static_dielectric_constant": 9.969, "refractive_index": 2.86, "tauc_gap_ev": 1.283, "bulk_modulus_gpa": 13.162, "shear_modulus_gpa": 6.468, "electronic_dielectric_constant": 7.914, "hse06_gap_between_levels_at_gamma_ev": 1.297, "failures": [], "structure_from_the_learned_potential": {"cubic_cell_side_angstrom": 15.347, "positions_angstrom": {"Si": [[5.489, 14.608, 14.039], [3.043, 3.617, 9.875], [6.196, 12.356, 12.011], [12.586, 7.396, 3.26], [11.191, 6.498, 11.311], [4.213, 7.306, 2.08], [12.55, 12.313, 9.779], [14.241, 10.029, 7.621], [4.369, 9.342, 5.31], [7.818, 1.81, 0.716], [1.176, 1.871, 4.655], [5.573, 11.531, 8.37], [12.188, 12.514, 14.688], [9.448, 13.8, 1.166], [2.334, 15.066, 1.567], [9.561, 15.05, 5.707], [2.074, 8.311, 14.101], [2.904, 13.727, 6.333], [15.297, 10.008, 11.344], [11.173, 13.585, 2.764], [6.311, 8.388, 2.262], [2.973, 4.979, 12.878], [6.147, 0.175, 0.793], [9.323, 6.342, 1.492], [14.778, 12.355, 7.092], [13.897, 8.399, 5.862], [8.006, 1.974, 7.306], [13.168, 3.905, 11.914], [1.964, 12.546, 4.579], [13.852, 8.997, 12.939], [15.243, 4.82, 4.779], [8.13, 4.949, 9.151]], "Te": [[10.141, 0.759, 7.901], [7.327, 3.32, 14.212], [13.307, 1.883, 10.352], [11.591, 7.333, 5.6], [11.359, 8.635, 12.687], [14.092, 9.413, 3.538], [8.415, 4.388, 6.712], [0.415, 1.117, 11.319], [13.228, 13.697, 1.318], [4.195, 1.406, 1.806], [15.18, 7.072, 13.933], [3.215, 0.851, 5.792], [9.315, 7.134, 9.715], [4.647, 3.353, 11.847], [14.016, 5.387, 2.644], [13.415, 5.922, 10.324], [12.89, 13.854, 7.823], [7.88, 6.834, 3.5], [13.902, 10.663, 14.853], [10.462, 4.153, 1.809], [9.814, 11.767, 15.063], [1.957, 10.115, 5.138], [0.263, 6.647, 6.488], [7.151, 13.69, 2.229], [1.529, 13.106, 8.345], [2.426, 8.886, 1.233], [5.962, 10.448, 3.706], [8.089, 11.489, 8.936], [7.806, 6.397, 14.801], [14.704, 12.427, 11.111], [7.25, 9.138, 0.068], [4.053, 6.93, 4.625], [8.97, 12.582, 5.6], [14.314, 3.395, 14.039], [1.996, 1.444, 9.077], [3.036, 12.772, 2.352], [0.295, 0.809, 2.541], [5.133, 12.113, 14.289], [1.998, 10.47, 12.763], [12.01, 10.046, 8.819], [7.543, 10.33, 11.405], [12.292, 14.391, 12.996], [1.386, 5.189, 10.935], [11.254, 7.961, 1.197], [10.746, 4.413, 12.669], [3.402, 0.51, 13.201], [5.883, 6.076, 9.485], [11.149, 11.524, 4.247], [4.96, 9.143, 7.759], [4.192, 4.664, 7.852], [7.338, 14.612, 12.334], [4.305, 12.494, 10.322], [4.115, 7.208, 13.079], [8.604, 2.961, 10.653], [9.896, 0.606, 15.296], [8.268, 2.933, 2.956], [0.697, 9.037, 9.13], [14.868, 13.131, 4.701], [11.417, 0.318, 4.146], [2.204, 4.075, 4.031], [7.253, 0.701, 5.269], [1.622, 14.293, 14.611], [5.356, 13.07, 6.376], [1.956, 4.387, 15.138], [4.493, 5.056, 1.002], [14.498, 2.659, 5.93], [10.632, 13.14, 11.203], [6.479, 1.677, 9.246]]}}, "structure_relaxed_by_dft": {"cubic_cell_side_angstrom": 15.35, "positions_angstrom": {"Si": [[5.465, 14.574, 14.018], [2.891, 3.592, 9.806], [6.186, 12.214, 12.188], [12.706, 7.451, 3.133], [11.122, 6.547, 11.361], [4.219, 7.649, 2.18], [12.727, 12.261, 9.84], [14.334, 10.047, 7.569], [4.452, 9.471, 5.331], [7.816, 1.933, 0.559], [1.332, 1.876, 4.661], [5.585, 11.509, 8.522], [12.331, 12.54, 14.707], [9.542, 13.951, 1.081], [2.381, 15.083, 1.527], [9.56, 15.093, 5.626], [1.9, 8.191, 14.372], [3.017, 13.773, 6.454], [0.022, 9.788, 11.295], [11.226, 13.684, 2.711], [6.381, 8.579, 2.224], [2.512, 4.401, 12.934], [6.18, 0.267, 0.666], [9.333, 6.454, 1.412], [14.896, 12.365, 7.109], [13.993, 8.48, 5.78], [7.898, 1.956, 7.285], [13.02, 3.877, 11.627], [2.096, 12.665, 4.659], [13.898, 8.923, 12.971], [0.043, 4.903, 4.683], [7.98, 4.941, 9.23]], "Te": [[10.065, 0.798, 7.863], [7.11, 3.502, 14.17], [13.13, 1.802, 10.21], [11.698, 7.408, 5.468], [11.387, 8.702, 12.673], [14.211, 9.47, 3.445], [8.177, 4.424, 6.776], [0.206, 0.927, 11.19], [13.343, 13.737, 1.339], [4.175, 1.506, 1.597], [15.048, 6.967, 14.147], [3.339, 0.885, 5.859], [9.193, 7.102, 9.829], [4.451, 3.168, 11.799], [14.229, 5.469, 2.525], [13.311, 6.01, 10.27], [13.024, 13.849, 7.911], [7.921, 6.981, 3.433], [14.028, 10.648, 14.842], [10.479, 4.283, 1.778], [9.948, 11.836, 15.065], [2.044, 10.213, 5.13], [0.304, 6.668, 6.456], [7.252, 13.875, 2.183], [1.616, 13.099, 8.429], [2.476, 9.26, 1.244], [6.035, 10.606, 3.727], [8.066, 11.502, 9.171], [7.802, 6.573, 14.734], [14.876, 12.261, 11.198], [7.328, 9.357, 0.044], [4.083, 7.061, 4.648], [9.005, 12.622, 5.486], [13.806, 3.63, 14.015], [1.828, 1.43, 9.011], [3.348, 12.98, 2.534], [0.382, 0.848, 2.571], [5.072, 12.103, 14.452], [2.281, 9.846, 12.503], [12.146, 10.015, 8.826], [7.531, 10.181, 11.552], [12.48, 14.39, 12.995], [1.319, 5.262, 10.924], [11.321, 8.014, 1.103], [10.702, 4.386, 12.663], [3.29, 0.312, 13.127], [5.767, 6.073, 9.657], [11.228, 11.607, 4.171], [5.128, 9.138, 7.73], [4.085, 4.777, 7.906], [7.376, 14.438, 12.372], [4.281, 12.359, 10.505], [3.847, 6.483, 13.931], [8.473, 2.852, 10.612], [9.905, 0.731, 15.127], [8.326, 2.94, 2.835], [0.786, 8.967, 9.035], [14.985, 13.195, 4.728], [11.48, 0.383, 4.147], [2.412, 4.1, 4.15], [7.244, 0.742, 5.172], [1.58, 14.118, 14.67], [5.485, 13.231, 6.68], [1.165, 3.169, 14.66], [3.919, 5.378, 1.139], [14.637, 2.757, 5.855], [10.807, 13.16, 11.219], [6.393, 1.55, 9.25]]}}, "run_times": ["melt and quench on a learned NEP in LAMMPS, and an anneal on PET-MAD-S 1.6, 6 runs (100 atoms): 765 to 2,801 s each on 4 vCPUs (AMD EPYC, Intel Xeon).", "r²SCAN+rVV10 relaxation in VASP, 6 runs (100 atoms): 1,073 to 3,195 s each on 16 vCPUs (AMD EPYC).", "r²SCAN response to a field in VASP, 3 runs (100 atoms): 2,078 to 3,145 s each on 16 vCPUs (AMD EPYC).", "r²SCAN+rVV10 force constants in VASP, 3 runs (100 atoms): 648 to 1,451 s each on 16 vCPUs (AMD EPYC).", "r²SCAN+rVV10 elastic constants in VASP, 6 runs (100 atoms): 855 to 1,484 s each on 16 vCPUs (AMD EPYC, Intel Xeon).", "HSE06 levels in VASP, 4 runs (100 atoms): 207 to 295 s each on 16 vCPUs (AMD EPYC).", "r²SCAN optical spectrum in VASP, 4 runs (100 atoms): 455 to 1,727 s each on 16 vCPUs (AMD EPYC, Intel Xeon).", "r²SCAN response to a field in VASP, with no result: 126 s on 16 vCPUs (AMD EPYC)."]}